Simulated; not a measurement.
{"formula": "CsYFe2Cl8", "space_group": "P-1", "property": "refractive index and optical absorption", "method": {"name": "r²SCAN+U+rVV10 by independent particles, moved to HSE06's gap, without excitons, local fields, phonons or spin–orbit coupling", "program": "dft", "known_error": "We have no test on magnets, and in our tests on 54 other crystals with direct gaps over 1.2 eV, it missed the refractive index measured below the gap by 3% on average."}, "notes": ["In a magnet one shift for all transitions is crude, and those within an ion's own shell, which colour many such crystals, are missing.", "The onsets share the error of HSE06's gap. In our tests on 44 magnetic insulators of 3d metals, HSE06 missed the measured gap, mostly an edge of absorption, by 0.7 eV on average, and was usually too wide.", "The remaining notes are on the crystal's structure and ground state.", "In our tests on five chlorides and bromides, the gap in r²SCAN with a U was up to 1.5 eV too narrow.", "r²SCAN+U+rVV10 can choose the wrong magnetic order, or give one to a crystal that really has none.", "With a U, an order of the d orbitals can distort a crystal far more than it really does."], "caution": "Some of these results are doubtful; see the notes after them.", "structure": {"cell": {"a": 6.408, "b": 6.417, "c": 9.862, "alpha": 89.82, "beta": 72.02, "gamma": 60.39}, "sites": [["Cs", "1a", 0, 0, 0], ["Y", "1g", 0, 0.5, 0.5], ["Fe", "2i", 0.4957, 0.7582, 0.2431], ["Cl", "2i", 0.094, 0.7917, 0.3349], ["Cl", "2i", 0.2226, 0.5649, 0.6669], ["Cl", "2i", 0.3313, 0.3344, 0.9982], ["Cl", "2i", 0.4469, 0.1201, 0.3385]], "relaxed_in": "r²SCAN+U+rVV10 (U = 2.5 eV on Fe)", "starting_structure": "a calculated one from the Alexandria database"}, "values": {"refractive_index_at_long_wavelengths": 1.76, "electronic_permittivity": 3.11, "refractive_index_at_589_nm": 1.8, "refractive_index_at_589_nm_by_polarisation": {"at 55° from b": 1.78, "at 26° from a": 1.79, "nearly perpendicular to the ab plane": 1.81}, "birefringence_at_long_wavelengths": 0.026, "birefringence_at_589_nm": 0.031, "abbe_number": 33, "onset_of_direct_absorption_at_1_per_μm_eV": 3.97, "onset_above_band_gap_eV": 0.29, "onset_of_direct_absorption_at_10_per_μm_eV": 5.03, "direct_absorption_at_589_nm_per_μm": 0, "efficiency_of_an_ideal_solar_cell_0.5_μm_thick_by_direct_absorption_percent": 0.1}, "ground_state": {"method": "r²SCAN+U+rVV10", "program": "dft", "energy_above_hull_meV_per_atom": 76, "magnetic_order": "antiferromagnetic", "kind_of_order_is_decided_in_this_method": false}, "notes_on_the_results": {"notes": ["Every transition is moved up by 0.69 eV, which makes the least direct gap 3.72 eV, as in HSE06. The band gap in HSE06 is 3.68 eV, and without phonons nothing is absorbed between the two.", "The transition across r²SCAN+U+rVV10's least direct gap, at Γ, is forbidden or nearly so: its Kane energy 2|p|²/m is under 0.01 eV. The first transition at that point whose mean Kane energy is 1 eV or more lies 2.54 eV higher.", "Some polarisation reaches 1 per μm at 3.95 eV, but from 4.22 to 4.60 eV none does, and only at 4.64 eV do they all. The first polarisation lies at 43° from b and the last at 21° from a, 80° apart. In between, the strongest absorption falls back to 0.00 per μm, at 4.36 eV.", "Up to 11 eV, the mean ε₂, smoothed by 0.1 eV, has peaks of 0.19 at 4.1 eV, 2.4 at 7.0 eV and 3.6 at 10.0 eV.", "A weaker band lies below the main absorption, and the onset at 1 per μm may be either's.", "The remaining notes are on the crystal's structure and ground state.", "The crystal's relaxation moved far from the starting structure.", "The crystal's relaxation began in space group R-3 with 12 atoms in the primitive cell, and didn't keep that symmetry.", "The magnetic order is undecided, since the lowest states are too close to rank with confidence.", "The gap depends on the order: in r²SCAN+U+rVV10 and on the same k-points, another state, with a net moment of 8.0 μB per formula unit, has a gap that is 0.19 eV narrower."]}, "run_times": {"this_property": ["HSE06 single point with band energies (12 atoms, 24 k-points, bands at 6 k-points, spin-polarised): 37 s on 16 vCPUs (AMD EPYC).", "r²SCAN+U+rVV10 single point with independent-particle optics (12 atoms, 140 k-points, 129 bands, k·p interpolation between the k-points, spin-polarised): 2.6 min on 16 vCPUs (Intel Xeon).", "r²SCAN+U+rVV10 single point with independent-particle optics (12 atoms, 140 k-points, 1 k-point for the optics, 41 empty bands, spin-polarised): 92 s on 16 vCPUs (AMD EPYC).", "Together these used 76 vCPU-minutes."]}}